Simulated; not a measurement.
{"step": "Al(CH3)Br2* → AlBr2* + CH3*", "face": "Mo(111)", "about": "Part of a network of reactions for the thermal atomic layer deposition of Mo on itself. The slab was cut from the crystal at rev-vdW-DF2's lattice (a = 3.149 Å), and is 9.7 Å thick, with its lowest 50% of atoms held. In rev-vdW-DF2 its surface energy is 8% above that of the lowest face that was tried, (110). In rev-vdW-DF2's tests of this slab with Cl, CO and an adatom, a finer k-mesh than the energies' moved an energy of adsorption by up to 0.03 eV (1.5%), a wider cell (where the site was the same) by 0.010 eV (0.6%), and more held layers by 0.06 eV (3.7%), where the percentages are of those energies' mean size.", "method": "Plane-wave PAW DFT in our DFT code. rev-vdW-DF2 made the structures and vibrations, from starts that learned potentials proposed, and r²SCAN+rVV10, optB88-vdW and RPBE are single points on those structures. optB88-vdW is close kin to rev-vdW-DF2, so their agreement shows little, and RPBE has no dispersion, so it binds large fragments too weakly. A star marks what is adsorbed. Each fragment is alone in its cell on a clean face, where a film that grows is crowded and rough. Energies are electronic, with no zero-point energy unless they say so. The slab is Mo84, with its lowest 42 atoms held, in a cell of 1.20 nm² by 25 Å, with a dipole correction. Its k-mesh is 2×2 shifted for structures and 3×3 shifted for energies, which are extrapolated from a Gaussian smearing of 0.2 eV. Each energy had a search for lower electronic states. rev-vdW-DF2's also tested for a magnet, and the other methods have spin only where it found one. Wavenumbers are with the slab held still, so by the reduced mass the stretch of a bond to one of its atoms is too low, by up to about half where that atom is much the lighter. Reactants and products are each at their lowest found, and apart, from runs that aren't among those timed here. Free molecules and solids were relaxed in rev-vdW-DF2 too, in cells and meshes of their own, and each method has one cutoff for them and the slab. Atoms count as bonded within 1.22 times the sum of their covalent radii plus 0.1 Å, and hollows of different stacking aren't told apart.", "search": "The learned potential PET-MAD began 18 scans and 40 guesses with the bonds half made, and refined the lowest, which it also tried at 24 other places. Another learned potential climbed from 32 copies of the lowest tops. DFT tried 3 of the lowest paths, and a lower one may exist. Moves between sites and conformers are taken to be faster than the step. One calculator jumped between all these structures, which is the likely cause of any warning on its trajectory's energy.", "known_errors": ["Against 15 barriers of small molecules on Ru, Rh, Ir and NiAl, derived from measurements (three are those of functionals that match molecular beams, one of them RPBE), the mean absolute error was 0.41 eV (46% of the mean size) in rev-vdW-DF2, 0.50 (55%) in r²SCAN+rVV10, 0.35 (39%) in optB88-vdW and 0.16 (18%) in RPBE. On average rev-vdW-DF2 put the 7 from the gas 0.56 eV (77%) too low, the 5 splittings on the surface 0.29 eV (31%) too low and the 3 recombinations 0.28 eV (22%) too high. In rev-vdW-DF2, 29 differences between them of over 0.2 eV (0.87 on average) were 58% off, and 86% had the right sign. So rev-vdW-DF2 missed our pass mark (0.2 eV and 25%, with differences under 50% off and 85% right in sign). RPBE met it. Trends between faces are barely tested. No measured case had a halogen, a precursor or a large ligand, or was on Mo or a silicide.", "In all 26 whole reactions that were checked against tabulated enthalpies (of metal halides, carbonyls and RuO₄), all four methods put the way from the gaseous precursor to the film too far uphill, by a mean 1.6 to 1.9 eV a molecule (47% to 57% of the mean size). Their spread doesn't show this error, and how it's shared among the steps is unknown.", "A random 162 steps were searched again on PET-MAD alone, about three times as hard and from another seed. In rev-vdW-DF2 its top was over 0.1 eV lower (about 14% of a typical barrier) in 24, and that much higher in 11. Only 10 of the lower ones were converged saddles that lead to the products, and those were at most 0.5 eV lower.", "As a test of the program alone, VASP made r²SCAN+rVV10 single points on the same structures for 1099 steps of smaller fragments without spin. Its barriers differed from our DFT code's by a mean 0.004 eV (0.6% of their mean size), and by at most 0.03."], "outcome": "The top is a saddle that was converged on DFT's forces, with a negative curvature along its mode. DFT relaxations from its two sides gave the structures before and after it. Those could stop at 0.05 eV/Å, so either may be a shelf and no true minimum.", "top_above_the_reactants_eV": {"rev-vdW-DF2": 0.54, "r²SCAN+rVV10": 0.57, "optB88-vdW": 0.57, "RPBE": 0.63, "range": "0.09 eV, 16% of their mean size (0.03 eV without RPBE)"}, "top_above_the_free_molecule_eV": {"rev-vdW-DF2": -3.19, "r²SCAN+rVV10": -3.64, "optB88-vdW": -3.04, "RPBE": -1.94, "range": "1.70 eV, 58% of their mean size (0.60 eV without RPBE)", "signs": "agree"}, "reaction_energy_eV": {"rev-vdW-DF2": 0.07, "r²SCAN+rVV10": 0.08, "optB88-vdW": 0.09, "RPBE": 0.1, "range": "0.03 eV, of values near zero (0.02 eV without RPBE)", "signs": "agree"}, "rates": {"about": "By transition-state theory, at kT/h over the highest in free energy of the top and the two sides, with no tunnelling, diffusion or count of equivalent paths. Where two fragments meet, a constant is per site, and is to be multiplied by both coverages. The adsorbate's atoms vibrate harmonically on a rigid slab, with imaginary modes and those under 50 cm⁻¹ raised to that, which understates the entropy of what is loosely bound.", "°C": [200, 300, 400], "forward": {"rev-vdW-DF2_zero_point_change_to_the_top_eV": -0.04, "rev-vdW-DF2_prefactor_over_the_top_at_300_°C_per_s": "2.2e+12", "log10_rate_constant_per_s": {"rev-vdW-DF2": [7.0, 8.0, 8.6], "r²SCAN+rVV10": [6.7, 7.7, 8.4], "optB88-vdW": [6.6, 7.6, 8.3], "RPBE": [6.0, 7.1, 7.9], "range": [1.0, 0.9, 0.7], "range_without_RPBE": [0.4, 0.4, 0.3]}}, "backward": {"rev-vdW-DF2_zero_point_change_to_the_top_eV": -0.01, "rev-vdW-DF2_prefactor_over_the_top_at_300_°C_per_s": "1.9e+12", "log10_rate_constant_per_s": {"rev-vdW-DF2": [7.4, 8.3, 8.9], "r²SCAN+rVV10": [7.2, 8.1, 8.7], "optB88-vdW": [7.2, 8.1, 8.7], "RPBE": [6.8, 7.7, 8.4], "range": [0.6, 0.6, 0.5], "range_without_RPBE": [0.2, 0.2, 0.2]}}, "from_the_gas": {"about": "Of an ideal gas that is trapped at every collision, and then either leaves or takes this step, on 15 sites a nm².", "collisions_per_site_and_s_at_10_Pa": [5700.0, 5200.0, 4800.0], "log10_chance_per_collision": {"rev-vdW-DF2": [0.0, 0.0, 0.0], "r²SCAN+rVV10": [0.0, 0.0, 0.0], "optB88-vdW": [0.0, 0.0, 0.0], "RPBE": [0.0, 0.0, 0.0], "range": [0.0, 0.0, 0.0], "range_without_RPBE": [0.0, 0.0, 0.0]}}}, "in_rev-vdW-DF2": {"apart": {"Al(CH3)Br2*": "Al to 7 Mo; Br to 1 Mo (×2); C to 1 Mo", "AlBr2*": "Al to 7 Mo; Br to 1 Mo (×2)", "CH3*": "C to 3 Mo"}, "along_the_path": {"before": {"eV_against_the_top_on_the_structures_mesh": -0.54, "parting_Al1–C4_Å": 2.18, "bonded": "Al to 7 Mo; Br to 1 Mo (×2); C to 1 Mo"}, "top": {"eV_against_the_top_on_the_structures_mesh": 0.0, "parting_Al1–C4_Å": 2.66, "bonded": "Al to 7 Mo; Br to 1 Mo (×2); C to 2 Mo"}, "after": {"eV_against_the_top_on_the_structures_mesh": -0.41, "parting_Al1–C4_Å": 3.39, "bonded": "Al to 7 Mo; Br to 1 Mo (×2); C to 3 Mo; H to 1 Mo (×2)"}}, "at_the_top": {"bonds_to_the_slab_Å": {"Al1–Mo(s)": [2.6, 2.81, 2.82, 2.83, 3.05, 3.07, 3.11], "Br2–Mo(s)": [2.66], "Br3–Mo(s)": [2.58], "C4–Mo(s)": [2.27, 2.53]}, "own_bonds_Å": {"Al1–Br2": 2.51, "Al1–Br3": 2.63, "C4–H5": 1.1, "C4–H6": 1.11, "C4–H7": 1.14}, "bader_charge_e": -0.61, "bader_charges_e": {"Al1": 1.24, "Br2": -0.68, "Br3": -0.63, "C4": -0.54, "H5": 0.03, "H6": 0.03, "H7": -0.05}, "work_function_eV": {"clean": 4.27, "with_it": 4.38}, "d_band_centre_of_the_bonded_atoms_when_clean_eV": -0.17, "largest_move_of_a_slab_atom_Å": 0.18, "wavenumbers_cm-1": "56i 34 46 88 98 129 145 170 210 234 311 324 368 499 554 1175 1269 1351 2516 2862 2963", "structure_Å": "Al1 0.00 0.00 1.05; Br2 1.82 -0.68 2.64; Br3 -0.61 2.01 2.64; C4 -2.50 -0.62 1.69; H5 -2.00 -0.38 2.63; H6 -3.23 -1.44 1.88; H7 -3.15 0.31 1.51; Mo(s) -0.01 -0.03 -1.55; Mo(s) -2.52 0.47 -0.60; Mo(s) 0.81 -2.45 -0.68; Mo(s) 1.67 1.89 -0.71; Mo(s) -0.84 2.53 0.13; Mo(s) 2.61 -0.51 0.10; Mo(s) -1.71 -2.00 0.07"}}, "notes": ["No barrier was sought between the gas and its adsorbed state."], "run_times": ["a search for a fragment's poses with the learned potential PET-MAD (91 atoms): 676 s on 16 vCPUs (Intel Xeon).", "a search for a step's saddles with the learned potential PET-MAD (91 atoms): 737 s on 16 vCPUs (AMD EPYC).", "rev-vdW-DF2 search for a saddle and its ends in our DFT code, with the learned potential PET-MAD choosing the steps, 2 runs (91 atoms): 1,151 to 1,317 s each on 16 vCPUs (AMD EPYC, Intel Xeon).", "rev-vdW-DF2 relaxation of a slab in our DFT code (84 atoms): 71 s on 16 vCPUs (Intel Xeon).", "rev-vdW-DF2 single point on a slab in our DFT code, with a search for lower electronic states, 3 runs (84 to 91 atoms): 55 to 929 s each on 16 vCPUs (AMD EPYC, Intel Xeon).", "r²SCAN+rVV10 single point on a slab in our DFT code, with a search for lower electronic states, 2 runs (84 to 91 atoms): 183 to 235 s each on 16 vCPUs (AMD EPYC).", "optB88-vdW single point on a slab in our DFT code, with a search for lower electronic states, 2 runs (84 to 91 atoms): 81 to 179 s each on 16 vCPUs (Intel Xeon).", "RPBE single point on a slab in our DFT code, with a search for lower electronic states, 2 runs (84 to 91 atoms): 76 to 168 s each on 16 vCPUs (Intel Xeon).", "searches for saddles and their ends with a learned potential, and not DFT (91 atoms): 33 s on one shared H100.", "rev-vdW-DF2 force constants of an adsorbate by finite differences in our DFT code, 2 runs (91 atoms): 455 to 1,368 s each on 16 vCPUs (AMD EPYC, Intel Xeon)."]}